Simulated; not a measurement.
{"formula": "LiGaSi", "space_group": "F-43m", "property": "Bader charges", "method": {"name": "r²SCAN, with Bader's analysis of the density", "program": "our DFT code", "known_error": "In our tests on over 100 crystals, our DFT code's and VASP's mean charges of an element differed by 0.01 e in the median, and by about 0.3 e at most, in perchlorates, where our DFT code's match a calculation with all the electrons."}, "notes": ["A Bader charge is not an oxidation state: in a salt it's usually smaller, and in an alloy it also counts how the atoms share the space.", "Our own script averages the atoms' charges, and gives any maximum of the density on a bond between two like atoms of a non-metal or metalloid to those atoms.", "The remaining notes are on the crystal's structure and ground state.", "A real form can lie above another if it is made at high pressure or temperature. DFT can also misrank two forms, as r²SCAN puts rutile above anatase, and hcp Co above bcc."], "caution": "The crystal's structure or ground state is in some doubt; see the notes after the results.", "structure": {"cell": {"a": 5.828}, "sites": [["Li", "4a", 0, 0, 0], ["Ga", "4c", 0.25, 0.25, 0.25], ["Si", "4b", 0.5, 0.5, 0.5]], "relaxed_in": "r²SCAN", "starting_structure": "a calculated one from the Materials Project"}, "values": {"mean_charges_e": {"Li": 0.86, "Ga": -0.29, "Si": -0.57}, "mean_basin_volumes_Å3": {"Li": 3.4, "Ga": 20.7, "Si": 25.4}}, "ground_state": {"method": "r²SCAN", "program": "our DFT code", "energy_above_hull_meV_per_atom": 44, "magnetic_order": "none"}, "notes_on_the_results": {"notes": ["The remaining notes are on the crystal's structure and ground state.", "Another structure of this formula, one built by analogy with a form of LiGaGe, in space group P6_3mc, lies 37 meV per atom below the crystal.", "In r²SCAN, a gap as narrow as this crystal's is often half the real one, or less."]}, "run_times": {"this_property": ["Our DFT code, r²SCAN single point with Bader charges (3 atoms, 9×9×9 k-mesh): 4 s on 4 vCPUs (AMD EPYC)."]}}